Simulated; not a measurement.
{"formula": "SrAg2", "space_group": "Imma", "property": "surface energy and work function", "of": {"face": "(0 1 1)", "termination": "Ag, with SrAg at 1.01 Å beneath it as cut"}, "method": {"name": "r²SCAN on a slab", "program": "dft", "known_error": "In our r²SCAN tests, work functions were 0.2 eV too low on average and up to 0.7 (37 faces of 16 crystals), and five elements' mean surface energies within 21% of measurement; compounds' are untested."}, "notes": ["The surface stress is rough: in our test on one face of a metal, it went from 0.8 to 1.9 N/m with the mesh and the thickness.", "The cut breaks 22.0 Sr–Ag (3.32 to 3.48 Å), 11.0 Ag–Ag (2.82 to 3.00 Å) and 3.7 Sr–Sr (3.92 Å) bonds per nm², for the two new faces together.", "The slab is bare and stoichiometric. A learned potential (PET-OMat) chose its cut and starting positions, from which r²SCAN relaxed it. A reconstruction may have been missed, and no other thickness was tried."], "caution": "The crystal's structure or ground state is in some doubt; see the notes after the results.", "structure": {"cell": {"a": 4.829, "b": 7.703, "c": 8.231}, "sites": [["Sr", "4e", 0, 0.25, 0.0446], ["Ag", "8h", 0, 0.0554, 0.6634]], "relaxed_in": "r²SCAN", "starting_structure": "a measured one from the Crystallography Open Database", "slab": {"atoms": 18, "thickness_A": 16.9, "surface_cell": {"a": 4.83, "b": 6.13, "gamma": 66.8}}}, "values": {"surface_energy_J_per_m2": 0.66, "work_function_eV": 3.28, "tensile_surface_stress_averaged_over_directions_N_per_m": 0.3, "outer_atoms_move_out_from_slab_middle_A": {"Ag": -0.23}}, "ground_state": {"method": "r²SCAN", "program": "dft", "energy_above_hull_meV_per_atom": 0, "magnetic_order": "none"}, "notes_on_the_results": {"notes": ["Another cut of this face gives 0.6 J/m².", "The remaining notes are on the crystal's structure and ground state.", "Learned potentials relaxed some other structures of this formula and put them higher, and DFT didn't calculate them, so one may still be lower."]}, "run_times": {"this_property": ["The learned potential PET-OMat, first guess at the structure, which DFT may not use (6 atoms): 14 s on 4 vCPUs (Intel Xeon).", "The learned potential PET-OMat, screening and relaxations of candidate slabs, 3 runs (at most 112 atoms): from 34 s (1 face) to 98 s (12 faces) on 16 vCPUs (Intel Xeon), summing to 2.8 min.", "r²SCAN relaxation in a fixed cell, 2 runs (18 atoms, 64 k-points, cell with vacuum, 3 steps): 44 to 48 s each on 4 vCPUs (AMD EPYC 9R45).", "r²SCAN relaxation in a fixed cell, 4 runs (24 atoms, cell with vacuum, 3 steps): from 28 s to 31 s (both of those: 40 k-points) on 16 vCPUs (AMD EPYC), summing to 2.0 min.", "r²SCAN single point, 3 runs: from 59 s to 1.8 min (both of those: 18 atoms, 144 k-points, cell with vacuum) on 4 vCPUs, summing to 3.9 min.", "r²SCAN single point, 6 runs: from 18 s (6 atoms, 1,296 k-points) to 48 s (24 atoms, 96 k-points, cell with vacuum) on 16 vCPUs, summing to 3.2 min.", "Together these used 2.5 vCPU-hours.", "These runs were for 6 cuts of its faces together."]}}